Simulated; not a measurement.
{"formula": "Nb3Co6Si2", "space_group": "Im-3m", "property": "magnetic moments under pressure", "method": {"name": "r²SCAN, from cells of slightly less and more volume with the shape and atoms relaxed, at 0 K", "program": "dft", "known_error": "In our tests of r²SCAN on three strongly magnetic metals, the net moment's fall with pressure was within 12% of the measured one in two of them, but three times too small in YFe₂, and in 29 crystals whose d ln m/d ln V was 1 or more, another meta-GGA found no magnetic order in half, and typically differed by a factor of two in the rest."}, "notes": ["The remaining notes are on the crystal's structure and ground state.", "r²SCAN puts the magnetic metals Cr, Fe and Co too low in energy beside many of their compounds, so one that has been made can seem unstable, most of all where that element is among its competing phases.", "r²SCAN can give a metal moments that are too large, or that the real one lacks, and can choose the wrong order."], "caution": "The crystal's structure or ground state is in some doubt; see the notes after the results.", "values": {"log_moment_slope_with_log_volume": 6.96, "hydrostatic_bulk_modulus_GPa": 211}, "structure": {"cell": {"a": 8.169}, "sites": [["Nb", "12e", 0.2722, 0, 0], ["Co", "24h", 0, 0.3459, 0.3459], ["Si", "8c", 0.25, 0.25, 0.25]], "relaxed_in": "r²SCAN", "starting_structure": "a calculated one from the Alexandria database"}, "ground_state": {"method": "r²SCAN", "program": "dft", "energy_above_hull_meV_per_atom": 43, "magnetic_order": "ferromagnetic", "kind_of_order_is_decided_in_this_method": false}, "notes_on_the_results": {"notes": ["With 2% less and more volume (steps of 0.02 in ln V), and the shape and atoms relaxed, in the same magnetic order, the pressure changes by +4.59 and −3.86 GPa, which is a bulk modulus of 211 GPa.", "The integral of the spin density's size, which is 0.42 μB per atom, changes by −11.02% when squeezed and by +16.81% when stretched, so d ln m/d ln V is 6.96. The net moment changes by −0.308 and +0.516 μB per formula unit.", "The remaining notes are on the crystal's structure and ground state.", "The magnetic order is undecided, since the lowest states are too close to rank with confidence."]}, "run_times": {"this_property": ["r²SCAN relaxation in a fixed cell, 3 runs (22 atoms, 7×7×7 k-mesh, spin-polarised): from 35 s (2 steps) to 57 s (4 steps) on 16 vCPUs (Intel Xeon), summing to 2.2 min."]}}